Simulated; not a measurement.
{"formula": "Ag3Sn", "space_group": "Pmmn", "property": "Seebeck coefficient against doping and temperature", "of": {"carriers": "electrons"}, "method": {"name": "Boltzmann equation at a constant relaxation time, on HSE06's bands with spin–orbit coupling, as our own script fitted them to its levels and r²SCAN's", "program": "The DFT code and BoltzTraP2 26.3.1", "known_error": "In our tests on five undoped semimetals at 300 K, it had the wrong sign in two, and missed the measured coefficients by 8 to 79 μV/K, while it gave another, Fe₂VAl, a false gap of about 1 eV. In later tests with the DFT code on ScAs and WSi₂, whose bands overlap by over 1 eV, it had the right signs, and missed their small coefficients by up to 7 μV/K. Our only test on a doped crystal whose bands overlap by over 0.1 eV in r²SCAN was Cu₃SbSe₄, which is really a semiconductor, and there it missed measured coefficients by up to 370 μV/K."}, "notes": ["Each mass is that of one parabolic band with as many electrons and the same conductivity or Seebeck coefficient. Those are of the electrons alone, and count the undoped crystal's own among them. The Seebeck mass is null where no such band was found.", "The values without an axis are for grains of all orientations side by side.", "While one sign of carrier conducts, the coefficient depends on how the relaxation time changes with energy, and not on its length. The second set of values has scattering in proportion to the density of states, which in doped crystals missed measurements by more, nearly always falling short, and sometimes had the wrong sign. Among undoped semimetals it had the measured sign in CoSi, NbP, NbAs, TaAs and ScAs, but on r²SCAN's bands not in Fe₂VAl.", "Doping only moves the Fermi level in the static crystal's bands, which is crude at 10²¹ per cm³. Phonon drag and polarons are left out, and whether the crystal can be so doped or so heated isn't calculated.", "The remaining notes are on the crystal's structure and ground state.", "r²SCAN puts grey tin, the reference for Sn, about 0.1 eV per atom too far below white tin, the metal (against the real difference in Mehl et al., arXiv:2010.07168). So a metal's formation energy can be about 0.1 eV too high for each Sn atom, as our fit to measured intermetallics also finds, with a wide scatter. That changes its energy above the hull only where elemental Sn is a competing phase."], "caution": "Some of these results are doubtful; see the notes after them.", "structure": {"origin_choice": 2, "cell": {"a": 4.801, "b": 6.005, "c": 5.219}, "sites": [["Ag", "2a", 0.25, 0.25, 0.1731], ["Ag", "4e", 0.25, 0.0004, 0.6623], ["Sn", "2b", 0.25, 0.75, 0.1679]], "relaxed_in": "r²SCAN", "starting_structure": "a measured one from the Crystallography Open Database"}, "values": {"seebeck_coefficient_microvolt_per_K": null}, "ground_state": {"method": "r²SCAN", "program": "dft", "energy_above_hull_meV_per_atom": 19, "magnetic_order": "none"}, "notes_on_the_results": {"notes": ["The interpolation misses further points by about 34 meV, which is more than our check allows. So the figures are only a guide, and aren't counted as this crystal's values.", "The bands are r²SCAN's, corrected by a fit to HSE06's own levels at 66 k-points. Near the edges the fit misses a point that is left out of it by about 23 meV, on average.", "The bands have an overlap of 4.76 eV, against an overlap of 4.23 eV in r²SCAN with spin–orbit coupling. A narrow gap or an overlap can change much with the method, and these results with it.", "Within 0.3 eV of their bottom, the conduction bands have minima at the zone-boundary point k = (0.5, 0.5, 0.5) (one valley). Here k is in the reciprocal axes of the conventional cell. Valleys with a barrier of under 15 meV between them count as one.", "BoltzTraP2 interpolated the bands from 816 k-points that symmetry leaves distinct, and misses further points in and around the overlap by about 34 meV.", "If the real crystal has a gap, even HSE06 may leave it too narrow or closed, since the structure was relaxed without one, which can move the bonds that set it.", "The undoped crystal's own electrons and holes change the coefficient by 10 μV/K or more up to 10²¹ per cm³ at 300 K, up to 10²¹ at 600 K and up to 10²¹ at 900 K, and the second set's often at heavier doping and lower temperature too. Those values, of which some even have their sign reversed, hang on the overlap, and on giving electrons and holes the same relaxation time.", "The undoped values hang on the overlap, and the coefficient above all on the assumption that electrons and holes have the same relaxation time. At 300, 600 and 900 K the two sets disagree even in its sign, so the bands alone don't settle it.", "No doping that was calculated gives the coefficient the carriers' own sign, so they have no power factor."]}, "run_times": {"this_property": ["r²SCAN+SOC single point with band energies, 13 runs (8 atoms, 360 k-points): from 14 s (bands at 12 k-points) to 27 s (bands at 86 k-points) on 16 vCPUs (AMD EPYC), summing to 5.0 min.", "Gaussian-process model of a hybrid's correction to the bands, 5 runs: 1 s each on 4 vCPUs (Intel Xeon), summing to 5 s.", "HSE06+SOC single point with band energies, 5 runs (8 atoms, 36 k-points, light settings): from 4.0 min (bands at 9 k-points) to 6.5 min (bands at 12 k-points) on 16 vCPUs (AMD EPYC), summing to 25 min.", "BoltzTraP2, band interpolation and Boltzmann transport (8 atoms, 20 bands, 816 irreducible k-points): 36 s on 4 vCPUs (Intel Xeon).", "BoltzTraP2, band interpolation and search for valleys (8 atoms, 20 bands, 816 irreducible k-points): 24 s on 4 vCPUs (Intel Xeon).", "Together these used 8.1 vCPU-hours."]}}